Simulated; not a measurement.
{"series": "Responses to fields and strains: Al0.75Sc0.25N with 3n Zn on cation sites and n anion vacancies, in a cell of 48 formula units, stress-free", "what_changes": "the number n", "about": "These values are gathered from the members' own records, and the series may have further members that aren't given here. A pair of members is compared in the methods that have both. The methods disagree on it if two put it in opposite orders, each by more than any stated margin, and it's otherwise too close to tell if one is within that margin. Signs are counted likewise. A percentage is null where the mean size is within the margin. Agreement between methods doesn't show that they're right.", "quantities": [{"quantity": "the wurtzite phase's static permittivity along c", "methods_and_checks": ["DFT, for one domain at 0 K, from structures that the learned potential PET-MAD proposed. Each functional has its own relaxations. Against measurements, the static permittivity of stress-free cells in r²SCAN+rVV10 had errors of −35 to +15% (9 values) in AlN and its alloys."], "members": [{"member": "n = 0 (Al36Sc12N48)", "r²SCAN+rVV10": 11.97, "r²SCAN": 11.98, "PBEsol": 12.8, "LDA": 12.58, "HSE06": 11.86}, {"member": "n = 1 (Al33Sc12Zn3N47)", "r²SCAN+rVV10": 11.7, "r²SCAN": 11.71, "PBEsol": 12.52, "LDA": 12.29, "HSE06": 11.5}, {"member": "n = 2 (Al30Sc12Zn6N46)", "r²SCAN+rVV10": 13.7, "r²SCAN": 13.58, "PBEsol": 14.88, "LDA": 14.63, "HSE06": 13.28}, {"member": "n = 3 (Al27Sc12Zn9N45)", "r²SCAN+rVV10": 13.3, "r²SCAN": 13.23, "PBEsol": 14.19, "LDA": 13.94, "HSE06": 12.64}], "agreement": {"margin": 0.05, "all methods": {"on_each_member's_sign": {"agree": 4, "disagree": 0}, "on_each_pair's_order": {"agree": 6, "disagree": 0}}, "r²SCAN against r²SCAN+rVV10": {"on_each_member's_sign": {"agree": 4, "disagree": 0}, "on_each_pair's_order": {"agree": 6, "disagree": 0}, "mean_difference": -0.0425, "mean_absolute_difference_as_percent_of_the_mean_size": 0.4, "mean_absolute_difference_in_changes_between_members_as_percent_of_their_mean_size": 6.4}, "PBEsol against r²SCAN+rVV10": {"on_each_member's_sign": {"agree": 4, "disagree": 0}, "on_each_pair's_order": {"agree": 6, "disagree": 0}, "mean_difference": 0.93, "mean_absolute_difference_as_percent_of_the_mean_size": 7.3, "mean_absolute_difference_in_changes_between_members_as_percent_of_their_mean_size": 15.6}, "LDA against r²SCAN+rVV10": {"on_each_member's_sign": {"agree": 4, "disagree": 0}, "on_each_pair's_order": {"agree": 6, "disagree": 0}, "mean_difference": 0.692, "mean_absolute_difference_as_percent_of_the_mean_size": 5.5, "mean_absolute_difference_in_changes_between_members_as_percent_of_their_mean_size": 14.3}, "HSE06 against r²SCAN+rVV10": {"on_each_member's_sign": {"agree": 4, "disagree": 0}, "on_each_pair's_order": {"agree": 6, "disagree": 0}, "mean_difference": -0.348, "mean_absolute_difference_as_percent_of_the_mean_size": 2.7, "mean_absolute_difference_in_changes_between_members_as_percent_of_their_mean_size": 25.5}}}, {"quantity": "the wurtzite phase's e33, in C/m²", "methods_and_checks": ["DFT, for one domain at 0 K, from structures that the learned potential PET-MAD proposed. Each functional has its own relaxations. Against measurements, the constants e of stress-free cells in r²SCAN+rVV10 had errors of −13 to +24% (14 values) in AlN and its alloys."], "members": [{"member": "n = 0 (Al36Sc12N48)", "r²SCAN+rVV10": 2.25, "r²SCAN": 2.17, "PBEsol": 2.36, "LDA": 2.49, "HSE06": 2.27}, {"member": "n = 1 (Al33Sc12Zn3N47)", "r²SCAN+rVV10": 2.03, "r²SCAN": 1.96, "PBEsol": 2.13, "LDA": 2.24, "HSE06": 2.03}, {"member": "n = 2 (Al30Sc12Zn6N46)", "r²SCAN+rVV10": 2.33, "r²SCAN": 2.2, "PBEsol": 2.54, "LDA": 2.7, "HSE06": 2.28}, {"member": "n = 3 (Al27Sc12Zn9N45)", "r²SCAN+rVV10": 2.19, "r²SCAN": 2.08, "PBEsol": 2.27, "LDA": 2.4, "HSE06": 2.09}], "agreement": {"margin": 0.015, "all methods": {"on_each_member's_sign": {"agree": 4, "disagree": 0}, "on_each_pair's_order": {"agree": 5, "disagree": 0, "too_close_to_tell": 1}}, "r²SCAN against r²SCAN+rVV10": {"on_each_member's_sign": {"agree": 4, "disagree": 0}, "on_each_pair's_order": {"agree": 6, "disagree": 0}, "mean_difference": -0.0975, "mean_absolute_difference_as_percent_of_the_mean_size": 4.4, "mean_absolute_difference_in_changes_between_members_as_percent_of_their_mean_size": 21.9}, "PBEsol against r²SCAN+rVV10": {"on_each_member's_sign": {"agree": 4, "disagree": 0}, "on_each_pair's_order": {"agree": 6, "disagree": 0}, "mean_difference": 0.125, "mean_absolute_difference_as_percent_of_the_mean_size": 5.7, "mean_absolute_difference_in_changes_between_members_as_percent_of_their_mean_size": 41.7}, "LDA against r²SCAN+rVV10": {"on_each_member's_sign": {"agree": 4, "disagree": 0}, "on_each_pair's_order": {"agree": 6, "disagree": 0}, "mean_difference": 0.258, "mean_absolute_difference_as_percent_of_the_mean_size": 11.7, "mean_absolute_difference_in_changes_between_members_as_percent_of_their_mean_size": 53.1}, "HSE06 against r²SCAN+rVV10": {"on_each_member's_sign": {"agree": 4, "disagree": 0}, "on_each_pair's_order": {"agree": 5, "disagree": 0, "too_close_to_tell": 1}, "mean_difference": -0.0325, "mean_absolute_difference_as_percent_of_the_mean_size": 1.9, "mean_absolute_difference_in_changes_between_members_as_percent_of_their_mean_size": 42.7}}}, {"quantity": "the wurtzite phase's d33 with its plane clamped, in pm/V", "methods_and_checks": ["DFT, for one domain at 0 K, from structures that the learned potential PET-MAD proposed. Each functional has its own relaxations. Against measurements, the constants d of stress-free cells in r²SCAN+rVV10 had errors of −22 to +28% (9 values) in AlN and its alloys."], "members": [{"member": "n = 0 (Al36Sc12N48)", "r²SCAN+rVV10": 9.06, "r²SCAN": 8.66, "PBEsol": 10.55, "LDA": 10.84, "HSE06": 9.2}, {"member": "n = 1 (Al33Sc12Zn3N47)", "r²SCAN+rVV10": 8.51, "r²SCAN": 8.12, "PBEsol": 9.84, "LDA": 10.04, "HSE06": 8.51}, {"member": "n = 2 (Al30Sc12Zn6N46)", "r²SCAN+rVV10": 11.65, "r²SCAN": 10.67, "PBEsol": 14.63, "LDA": 15.36, "HSE06": 11.23}, {"member": "n = 3 (Al27Sc12Zn9N45)", "r²SCAN+rVV10": 11.87, "r²SCAN": 10.98, "PBEsol": 13.59, "LDA": 14.14, "HSE06": 11.13}], "agreement": {"margin": 0.05, "all methods": {"on_each_member's_sign": {"agree": 4, "disagree": 0}, "on_each_pair's_order": {"agree": 5, "disagree": 1}}, "r²SCAN against r²SCAN+rVV10": {"on_each_member's_sign": {"agree": 4, "disagree": 0}, "on_each_pair's_order": {"agree": 6, "disagree": 0}, "mean_difference": -0.665, "mean_absolute_difference_as_percent_of_the_mean_size": 6.5, "mean_absolute_difference_in_changes_between_members_as_percent_of_their_mean_size": 17.8}, "PBEsol against r²SCAN+rVV10": {"on_each_member's_sign": {"agree": 4, "disagree": 0}, "on_each_pair's_order": {"agree": 5, "disagree": 1}, "mean_difference": 1.88, "mean_absolute_difference_as_percent_of_the_mean_size": 18.3, "mean_absolute_difference_in_changes_between_members_as_percent_of_their_mean_size": 40.9}, "LDA against r²SCAN+rVV10": {"on_each_member's_sign": {"agree": 4, "disagree": 0}, "on_each_pair's_order": {"agree": 5, "disagree": 1}, "mean_difference": 2.32, "mean_absolute_difference_as_percent_of_the_mean_size": 22.6, "mean_absolute_difference_in_changes_between_members_as_percent_of_their_mean_size": 55.5}, "HSE06 against r²SCAN+rVV10": {"on_each_member's_sign": {"agree": 4, "disagree": 0}, "on_each_pair's_order": {"agree": 5, "disagree": 1}, "mean_difference": -0.255, "mean_absolute_difference_as_percent_of_the_mean_size": 3.2, "mean_absolute_difference_in_changes_between_members_as_percent_of_their_mean_size": 24.2}}}, {"quantity": "the wurtzite phase's thickness coupling kt², in %", "methods_and_checks": ["DFT, for one domain at 0 K, from structures that the learned potential PET-MAD proposed. Each functional has its own relaxations. Against measurements, the coupling of stress-free cells in r²SCAN+rVV10 had errors of −4 to +94% (7 values) in AlN and its alloys."], "members": [{"member": "n = 0 (Al36Sc12N48)", "r²SCAN+rVV10": 16.1, "r²SCAN": 15.0, "PBEsol": 18.0, "LDA": 19.5, "HSE06": 16.6}, {"member": "n = 1 (Al33Sc12Zn3N47)", "r²SCAN+rVV10": 14.3, "r²SCAN": 13.3, "PBEsol": 15.9, "LDA": 17.1, "HSE06": 14.5}, {"member": "n = 2 (Al30Sc12Zn6N46)", "r²SCAN+rVV10": 18.3, "r²SCAN": 16.3, "PBEsol": 22.0, "LDA": 24.3, "HSE06": 17.9}, {"member": "n = 3 (Al27Sc12Zn9N45)", "r²SCAN+rVV10": 18.1, "r²SCAN": 16.3, "PBEsol": 19.7, "LDA": 21.6, "HSE06": 17.2}], "agreement": {"margin": 0.15, "all methods": {"on_each_member's_sign": {"agree": 4, "disagree": 0}, "on_each_pair's_order": {"agree": 5, "disagree": 0, "too_close_to_tell": 1}}, "r²SCAN against r²SCAN+rVV10": {"on_each_member's_sign": {"agree": 4, "disagree": 0}, "on_each_pair's_order": {"agree": 5, "disagree": 0, "too_close_to_tell": 1}, "mean_difference": -1.48, "mean_absolute_difference_as_percent_of_the_mean_size": 8.8, "mean_absolute_difference_in_changes_between_members_as_percent_of_their_mean_size": 26.4}, "PBEsol against r²SCAN+rVV10": {"on_each_member's_sign": {"agree": 4, "disagree": 0}, "on_each_pair's_order": {"agree": 6, "disagree": 0}, "mean_difference": 2.2, "mean_absolute_difference_as_percent_of_the_mean_size": 13.2, "mean_absolute_difference_in_changes_between_members_as_percent_of_their_mean_size": 47.1}, "LDA against r²SCAN+rVV10": {"on_each_member's_sign": {"agree": 4, "disagree": 0}, "on_each_pair's_order": {"agree": 6, "disagree": 0}, "mean_difference": 3.92, "mean_absolute_difference_as_percent_of_the_mean_size": 23.5, "mean_absolute_difference_in_changes_between_members_as_percent_of_their_mean_size": 69.3}, "HSE06 against r²SCAN+rVV10": {"on_each_member's_sign": {"agree": 4, "disagree": 0}, "on_each_pair's_order": {"agree": 6, "disagree": 0}, "mean_difference": -0.15, "mean_absolute_difference_as_percent_of_the_mean_size": 3.0, "mean_absolute_difference_in_changes_between_members_as_percent_of_their_mean_size": 34.3}}}, {"quantity": "the wurtzite phase's C33, in GPa", "methods_and_checks": ["DFT, for one domain at 0 K, from structures that the learned potential PET-MAD proposed. Each functional has its own relaxations. Against measurements, the stiffness of stress-free cells in r²SCAN+rVV10 had errors of −16 to +14% (19 values) in AlN and its alloys."], "members": [{"member": "n = 0 (Al36Sc12N48)", "r²SCAN+rVV10": 248.0, "r²SCAN": 251.0, "PBEsol": 224.0, "LDA": 230.0, "HSE06": 246.0}, {"member": "n = 1 (Al33Sc12Zn3N47)", "r²SCAN+rVV10": 239.0, "r²SCAN": 241.0, "PBEsol": 216.0, "LDA": 223.0, "HSE06": 238.0}, {"member": "n = 2 (Al30Sc12Zn6N46)", "r²SCAN+rVV10": 200.0, "r²SCAN": 206.0, "PBEsol": 174.0, "LDA": 176.0, "HSE06": 203.0}, {"member": "n = 3 (Al27Sc12Zn9N45)", "r²SCAN+rVV10": 184.0, "r²SCAN": 189.0, "PBEsol": 167.0, "LDA": 170.0, "HSE06": 188.0}], "agreement": {"margin": 1.5, "all methods": {"on_each_member's_sign": {"agree": 4, "disagree": 0}, "on_each_pair's_order": {"agree": 6, "disagree": 0}}, "r²SCAN against r²SCAN+rVV10": {"on_each_member's_sign": {"agree": 4, "disagree": 0}, "on_each_pair's_order": {"agree": 6, "disagree": 0}, "mean_difference": 4.0, "mean_absolute_difference_as_percent_of_the_mean_size": 1.8, "mean_absolute_difference_in_changes_between_members_as_percent_of_their_mean_size": 6.1}, "PBEsol against r²SCAN+rVV10": {"on_each_member's_sign": {"agree": 4, "disagree": 0}, "on_each_pair's_order": {"agree": 6, "disagree": 0}, "mean_difference": -22.5, "mean_absolute_difference_as_percent_of_the_mean_size": 10.3, "mean_absolute_difference_in_changes_between_members_as_percent_of_their_mean_size": 12.1}, "LDA against r²SCAN+rVV10": {"on_each_member's_sign": {"agree": 4, "disagree": 0}, "on_each_pair's_order": {"agree": 6, "disagree": 0}, "mean_difference": -18.0, "mean_absolute_difference_as_percent_of_the_mean_size": 8.3, "mean_absolute_difference_in_changes_between_members_as_percent_of_their_mean_size": 13.9}, "HSE06 against r²SCAN+rVV10": {"on_each_member's_sign": {"agree": 4, "disagree": 0}, "on_each_pair's_order": {"agree": 6, "disagree": 0}, "mean_difference": 1.0, "mean_absolute_difference_as_percent_of_the_mean_size": 1.1, "mean_absolute_difference_in_changes_between_members_as_percent_of_their_mean_size": 9.5}}}]}